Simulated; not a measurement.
{"formula": "Cs3Cu2HgF9", "space_group": "C2", "property": "relaxed structure and formation energy", "method": {"name": "r²SCAN+U (U = 3 eV on Cu)", "program": "dft", "known_error": "On oxides, oxysalts and halides of mono- and divalent Cu in our tests, each left out of the fit of its elements' energies, it missed measured formation enthalpies by 0.02 eV per atom on average. Its competing phases and elements may have used any of our builds. Put on one zero, their energies agreed within 0.13 meV per atom in nine of ten, but about one magnetic run in fifty ended in another state."}, "notes": ["A learned potential took the relaxation's first steps, and DFT finished it. No distortion of lower symmetry was looked for, except any that an order of spins or orbitals brings, so the crystal may be unstable against one.", "The values with spin–orbit coupling rest on a further run, with no atom moved and the spins started along c. All the others leave it out.", "The hull is built from a list of measured and predicted phases of these elements, in the same method. Most of those were relaxed by a learned potential and then loosely by DFT, which in a few left the potential's cell as it was.", "The energies of the metals with a U, and of O₂, F₂ and Cl₂, each have a shift that is fitted to measured formation enthalpies.", "A label such as Cs1 counts that element's sites, in the structure's order.", "The formation energy is relative to bcc Cs, Cu's fitted energy, solid Hg and F₂'s fitted energy.", "Our list of phases has no other structure of this formula, so none was compared.", "Its gap is called direct or indirect in the zone of the magnetic cell, which is twice as large as the crystal's primitive cell and folds its bands.", "In our tests on five chlorides and bromides, the gap in r²SCAN with a U was up to 1.5 eV too narrow. We have tested no fluoride, whose gap may be several eV too narrow.", "r²SCAN+U can choose the wrong magnetic order, or give one to a crystal that really has none.", "With a U, an order of the d orbitals can distort a crystal far more than it really does."], "caution": "Some of these results are doubtful; see the notes after them.", "structure": {"cell": {"a": 10.522, "b": 6.285, "c": 7.592, "beta": 93.22}, "sites": [["Cs", "2a", 0, 0, 0], ["Cs", "4c", 0.1709, 0.4916, 0.6729], ["Cu", "4c", 0.156, 0.4917, 0.1678], ["Hg", "2b", 0, 0.9807, 0.5], ["F", "2a", 0, 0.5107, 0], ["F", "4c", 0.0783, 0.2383, 0.331], ["F", "4c", 0.0861, 0.7117, 0.3125], ["F", "4c", 0.1869, 0.9953, 0.6791], ["F", "4c", 0.2315, 0.2951, 0.0213]], "relaxed_in": "r²SCAN+U (U = 3 eV on Cu)", "before_relaxation": {"source": "a calculated one from the Alexandria database", "space_group": "P-3m1", "cell": {"a": 6.177, "c": 7.598}, "sites": [["Cs", "1a", 0, 0, 0], ["Cs", "2d", "1/3", "2/3", 0.3333], ["Cu", "2d", "1/3", "2/3", 0.8482], ["Hg", "1b", 0, 0, 0.5], ["F", "3e", 0.5, 0, 0], ["F", "6i", 0.1782, 0.8218, 0.6854]]}}, "values": {"formation_energy_eV_per_atom": -2.312, "energy_above_hull_meV_per_atom": 22, "band_gap_eV": 2.58, "gap_is_direct": false, "least_direct_gap_eV": 2.62, "density_g_per_cm3": 5.95, "volume_Å3_per_atom": 16.71, "magnetic_order": "antiferromagnetic", "kind_of_order_is_decided_in_this_method": true, "net_moment_μB_per_formula_unit": 0.0, "formation_energy_with_spin_orbit_eV_per_atom": -2.308, "band_gap_with_spin_orbit_eV": 2.54, "dimensions_of_bonding": 3, "is_polar": true, "nearest_neighbours_Å": {"Cu–F": 1.87, "Hg–F": 2.25, "Cs–F": 2.96}, "neighbours": {"Cs1 and Cs2": "12 F at 2.96 to 3.22 Å [CsF₁₂ cuboctahedron]", "Cu": "6 F (5 at 1.87 to 2.20 and 1 at 2.70 Å) [CuF₆ octahedron, uneven bonds, angles 86 to 95°]", "Hg": "6 F (2 at 2.25, 2 at 2.33 and 2 at 2.42 Å) [HgF₆ octahedron]", "F1": "2 Cu at 2.02 Å (173° apart) and 4 Cs (1 at 3.08, 2 at 3.15 and 1 at 3.21 Å)", "F2": "1 Cu at 2.20 Å, 1 Hg at 2.25 Å (Cu–F–Hg 179°) and 4 Cs at 3.00 to 3.15 Å", "F3 and F4": "1 Cu at 1.94 to 1.97 Å, 1 Hg at 2.33 to 2.42 Å (Cu–F–Hg 177 to 179°) and 4 Cs at 3.05 to 3.22 Å", "F5": "2 Cu at 1.87 and 2.70 Å and 4 Cs at 2.96 to 3.13 Å"}, "shortest_distances_of_other_pairs_Å": {"Cs–Cu": 3.69, "Cs–Hg": 3.76}, "lowest_mixture_of_other_formulas": [{"formula": "Cs2CuHgF6", "space_group": "I4/mmm", "share_of_atoms": 0.667, "formation_energy_eV_per_atom": -2.311, "structure_is_from": "our own calculations"}, {"formula": "Cs7Cu6F19", "space_group": "P2_1/c", "share_of_atoms": 0.267, "formation_energy_eV_per_atom": -2.425, "structure_is_from": "the Materials Project"}, {"formula": "CsCu2F5", "space_group": "P2_1/c", "share_of_atoms": 0.067, "formation_energy_eV_per_atom": -2.2}], "energy_above_that_mixture_meV_per_atom": 22}, "notes_on_the_results": {"notes": ["The crystal's relaxation began in space group P-3m1 with 15 atoms in the primitive cell, and didn't keep that symmetry.", "Through its 6 F, Cu shares corners with 3 Cu (Cu–F–Cu 173 to 176°) and 3 Hg. Through its 6 F, Hg shares corners with 6 Cu. That count leaves out Cs.", "Occupations of the d shells' natural orbitals, out of 1 for each spin, with U = 3 eV on Cu: Cu, majority 1.00 × 2, 0.99 × 3 and minority 1.00 × 3, 0.99, 0.23.", "The electrons with a U may settle in several states, and this is the lowest that a search found in this cell. The orbitals with a U have less symmetry than the starting structure, and the atoms were free to follow."]}, "run_times": {"relaxation_and_ground_state": ["The learned potential PET-MAD, first guess at the structure, which DFT may not use (15 atoms): 15 s on 4 vCPUs (AMD EPYC).", "r²SCAN+U single point (15 atoms, 36 k-points, spin-polarised): 29 s on 4 vCPUs (Intel Xeon).", "r²SCAN+U search for the lowest filling of the orbitals, 3 runs (spin-polarised, light settings): from 38 s (30 atoms, 8 k-points) to 2.3 min (15 atoms, 18 k-points) on 4 vCPUs, summing to 4.6 min.", "r²SCAN+U single point, 15 runs: from 14 s (15 atoms, 36 k-points, light settings) to 56 s (15 atoms, 36 k-points, spin-polarised, light settings) on 4 vCPUs, summing to 8.6 min.", "r²SCAN+U single point, 9 runs (spin-polarised): from 10 s (30 atoms, 25 k-points, light settings) to 60 s (30 atoms, 72 k-points) on 16 vCPUs, summing to 5.6 min.", "r²SCAN+U relaxation, 3 runs (15 atoms, 36 k-points, spin-polarised): from 19 s (2 steps) to 31 s (9 steps) on 16 vCPUs (Intel Xeon), summing to 75 s.", "r²SCAN+U single point with band energies, 4 runs (30 atoms, spin-polarised): from 31 s (72 k-points, bands at 30 k-points) to 2.3 min (72 k-points, bands at 74 k-points) on 16 vCPUs, summing to 4.4 min.", "r²SCAN+U+SOC single point with band energies (30 atoms, 18 k-points, bands at 14 k-points): 30 s on 16 vCPUs (AMD EPYC).", "Together these used 4.1 vCPU-hours."]}}